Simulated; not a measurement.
{"series": "Capture at the levels of Al_As in zinc-blende AlAs", "what_changes": "the charge", "about": "These values are gathered from the members' own records, and the series may have further members that aren't given here. A pair of members is compared in the methods that have both. The methods disagree on it if two put it in opposite orders, each by more than any stated margin, and it's otherwise too close to tell if one is within that margin. Signs are counted likewise. A percentage is null where the mean size is within the margin. Agreement between methods doesn't show that they're right.", "quantities": [{"quantity": "the level above the valence band, in eV", "methods_and_checks": ["DFT, in supercells of 120 to 224 sites, with the screened hybrid HSE06, r²SCAN with 1/ε∞ of exact exchange (DD-r²SCAN), the middle-range hybrid HISS and plain r²SCAN. Each has its own band edges and its own curves, along the line between the two charges' minima. A small v is a vacancy. HSE06's levels passed their lab check, missing 55 measured ones, mostly in Si, Ge and GaN, by 0.13 eV on average (10% of the gap), while HISS's and r²SCAN's failed it. HSE06's differences within a host missed by 0.14 eV, nearly their own mean size, its only three in oxides were about 0.4 eV too shallow, and no gate oxide or silicon nitride was checked."], "members": [{"member": "(+4/+3)", "note": "+3 is never the stable charge. It's outside the gap in r²SCAN.", "HSE06": 0.19, "HISS": 0.34, "r²SCAN": -0.05}, {"member": "(+2/+1)", "note": "+2 is never the stable charge. Its own record has further notes. It's outside the gap in r²SCAN.", "HSE06": 0.07, "DD-r²SCAN": 0.11, "HISS": 0.2, "r²SCAN": -0.14}, {"member": "(+1/0)", "note": "Its own record has further notes.", "DD-r²SCAN": 0.84, "HISS": 0.94, "r²SCAN": 0.53}, {"member": "(0/-1)", "HSE06": 1.15, "DD-r²SCAN": 1.28, "HISS": 1.37, "r²SCAN": 0.97}, {"member": "(-1/-2)", "note": "Its own record has further notes.", "HSE06": 1.59, "DD-r²SCAN": 1.75, "HISS": 1.85, "r²SCAN": 1.44}]}, {"quantity": "the mean of the two charges' relaxation energies, in eV", "methods_and_checks": ["DFT, in supercells of 120 to 224 sites, with the screened hybrid HSE06, r²SCAN with 1/ε∞ of exact exchange (DD-r²SCAN), the middle-range hybrid HISS and plain r²SCAN. Each has its own band edges and its own curves, along the line between the two charges' minima. A small v is a vacancy. These missed their lab check: 20 in HSE06, mostly in GaN, were too large by 0.17 eV on average (53% of their mean), as an offset and not a factor, though changes within a host were good to 28%."], "members": [{"member": "(+4/+3)", "note": "+3 is never the stable charge.", "DD-r²SCAN": 0.48, "r²SCAN": 0.43}, {"member": "(+2/+1)", "note": "+2 is never the stable charge. Its own record has further notes. HSE06's, DD-r²SCAN's and r²SCAN's rest on an extended curve.", "HSE06": 0.6, "HISS": 0.73, "r²SCAN": 0.35}, {"member": "(+1/0)", "note": "Its own record has further notes.", "HISS": 0.34, "r²SCAN": 0.27}, {"member": "(0/-1)", "HISS": 0.32}, {"member": "(-1/-2)", "note": "Its own record has further notes.", "HSE06": 0.27, "DD-r²SCAN": 0.28, "HISS": 0.31, "r²SCAN": 0.23}]}, {"quantity": "the classical barrier to capturing an electron, in eV, where the level is in the gap and the curves give one under 2.5", "methods_and_checks": ["DFT, in supercells of 120 to 224 sites, with the screened hybrid HSE06, r²SCAN with 1/ε∞ of exact exchange (DD-r²SCAN), the middle-range hybrid HISS and plain r²SCAN. Each has its own band edges and its own curves, along the line between the two charges' minima. A small v is a vacancy. These missed their lab check: half of 16 in HSE06 were 0.12 to 2.3 eV where the measured activation energy is under 0.09, so a high one doesn't show that the real capture is slow."], "members": [{"member": "(+4/+3)", "note": "+3 is never the stable charge. HSE06's, DD-r²SCAN's and HISS's rest on an extended curve."}, {"member": "(+2/+1)", "note": "+2 is never the stable charge. Its own record has further notes. HSE06's is 0.3 to 0.8, by where the extension begins. In HSE06 the range of the electron's barrier includes an extension from a point at which two orbitals seem to mix, which tends to be too high."}, {"member": "(+1/0)", "note": "Its own record has further notes. HSE06's, DD-r²SCAN's, HISS's and r²SCAN's rest on an extended curve."}, {"member": "(0/-1)", "note": "HSE06's, DD-r²SCAN's, HISS's and r²SCAN's rest on an extended curve."}, {"member": "(-1/-2)", "note": "Its own record has further notes.", "HSE06": 0.04, "DD-r²SCAN": 0.09, "HISS": 0.03, "r²SCAN": 0.03}]}, {"quantity": "the classical barrier to capturing a hole, in eV, where the level is in the gap and the curves give one under 2.5", "methods_and_checks": ["DFT, in supercells of 120 to 224 sites, with the screened hybrid HSE06, r²SCAN with 1/ε∞ of exact exchange (DD-r²SCAN), the middle-range hybrid HISS and plain r²SCAN. Each has its own band edges and its own curves, along the line between the two charges' minima. A small v is a vacancy. These missed their lab check: half of 16 in HSE06 were 0.12 to 2.3 eV where the measured activation energy is under 0.09, so a high one doesn't show that the real capture is slow."], "members": [{"member": "(+4/+3)", "note": "+3 is never the stable charge.", "HSE06": 0.05, "DD-r²SCAN": 0.03, "HISS": 0.03}, {"member": "(+2/+1)", "note": "+2 is never the stable charge. Its own record has further notes.", "DD-r²SCAN": 0.07, "HISS": 0.07}, {"member": "(+1/0)", "note": "Its own record has further notes. HSE06's, DD-r²SCAN's and r²SCAN's rest on an extended curve.", "r²SCAN": 0.08}, {"member": "(0/-1)", "note": "HSE06's, DD-r²SCAN's, HISS's and r²SCAN's rest on an extended curve."}, {"member": "(-1/-2)", "note": "Its own record has further notes. HSE06's, DD-r²SCAN's and r²SCAN's rest on an extended curve."}]}]}